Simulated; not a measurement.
{"formula": "BaCl2·H2O", "space_group": "Pnma", "property": "point defect", "of": {"defect": "interstitial Cl"}, "method": {"name": "HSE06 supercell at one k-point, with the atoms held where r²SCAN left them after a search in PBEsol, and corrected for its size", "program": "VASP 6.6.1, with our DFT code for the band gap and the permittivities, and pydefect 0.10.1 for the correction"}, "notes": ["Charges from +1 to −1 were calculated, in a supercell of 72 atoms whose images lie 10.2 Å apart. There, at one mean-value k-point, away from Γ, VASP relaxed twelve defect structures with PBEsol, and then, with r²SCAN, the best at each charge that the defect held. A relaxation stops, often at its first step in the second functional, once it is predicted to gain under 4 meV more in the first or 8 meV in the second, and that gain is counted. One that runs out of steps may have up to 50 meV left. The size correction (after Kumagai and Oba) uses a static permittivity of 7.0 to 11.5 by axis.", "Only its likeliest places were calculated, so a lower one may have been missed. Only the nearest neighbours are listed, so longer bonds may be left out.", "The remaining notes are on the crystal's structure and ground state.", "The gap in r²SCAN is typically 20 to 30% too narrow, by our tests."], "caution": "Some of these results are doubtful; see the notes after them.", "structure": {"cell": {"a": 11, "b": 4.515, "c": 9.124}, "sites": [["Ba", "4c", 0.1916, 0.25, 0.1013], ["O", "4c", 0.1535, 0.25, 0.5912], ["H", "4c", 0.0824, 0.25, 0.6551], ["H", "4c", 0.1185, 0.25, 0.494], ["Cl", "4c", 0.3783, 0.25, 0.8297], ["Cl", "4c", 0.3967, 0.25, 0.377]], "relaxed_in": "r²SCAN", "starting_structure": "a calculated one from the Materials Project"}, "values": {"host_band_gap_eV": 6.62, "stable_charges": [1, -1], "transition_levels": [{"charges": "+1/-1", "above_valence_band_eV": 1.94, "below_conduction_band_eV": 4.68}]}, "ground_state": {"method": "r²SCAN", "program": "our DFT code", "energy_above_hull_meV_per_atom": 1, "magnetic_order": "none"}, "notes_on_the_results": {"notes": ["VASP then ran HSE06 on three of the defect's structures and on the perfect cell, with the atoms held. Those are the states that were stable in r²SCAN or might become so, and the hybrid hasn't tested any other charge. The valence-band top is the perfect cell's highest level, moved by r²SCAN's step from its k-point to the true top, and the gap of 6.6 eV is HSE06's by our DFT code.", "As the Fermi level rises through the gap, the defect's charge goes from +1 to −1. (+1/−1) lies 1.94 eV above the valence-band top and 4.68 eV below the conduction-band bottom. It takes more than one electron at once (negative U), and there the charge 0 lies 0.27 eV higher.", "Counting from the valence-band top, the study from r²SCAN's energies, in the same gap, has (+1/−1) at 1.89 eV.", "At a charge of −1, it has 1 H at 1.86 Å. At a charge of +1, it has 2 Cl at 2.20 to 2.33 Å.", "HSE06 often makes so wide a gap too narrow, by a few tenths of an eV or, in the widest, by over 2 eV, so levels may lie further from one edge or both than is given, and one just inside the true gap may be missed."], "on_the_method": {"known_error": "This sort of defect wasn't checked systematically, but donors' levels deeper than 0.1 eV were 0.3 eV from measured ones on average, and anion vacancies' 0.5 eV."}}, "run_times": {"this_property": ["Our DFT code, r²SCAN single point (24 atoms, 24 k-points): 13 s on 4 vCPUs (AMD EPYC).", "Our DFT code, HSE06 single point with band energies (24 atoms, 12 k-points, bands at 2 k-points): 88 s on 16 vCPUs (AMD EPYC).", "Our DFT code, r²SCAN single point with band energies (24 atoms, 48 k-points, bands at 4 k-points): 22 s on 4 vCPUs (AMD EPYC).", "Our DFT code, r²SCAN DFPT Γ-point phonons, permittivity and Born charges with their ground state (24 atoms, 24 k-points, further k-points of its own for the field's response): 49 s on 16 vCPUs (AMD EPYC).", "pydefect, finite-size charge corrections, 15 runs: 2 to 3 s each on 4 vCPUs, summing to 33 s.", "Its runs, timed or not, include those on the perfect crystal, and the semilocal search for the defect's structures."]}}